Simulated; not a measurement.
{"formula": "Tl5AuCl4", "space_group": "I4/m", "property": "Mössbauer parameters", "of": {"nucleus": "197Au"}, "method": {"name": "r²SCAN+rVV10", "program": "dft", "known_error": "Those of linear gold(I) were 11 to 38% too small, and those of square-planar gold(III) up to 1.9 mm/s off, most of all where the measured one is near zero."}, "notes": ["Spin–orbit coupling is left out, which can move the gradients at and beside Tl and Au. In our tests it moved some heavy elements' by next to nothing, and Bi's in Bi₂Se₃ by over half.", "The line was fitted to shifts from −1.47 to +2.45 mm/s, so one outside that range may be further off.", "The remaining notes are on the crystal's structure and ground state.", "With spin–orbit coupling a gap in r²SCAN+rVV10 is usually too narrow, so it needn't be nearer the real one than the gap without."], "caution": "The crystal's structure or ground state is in some doubt; see the notes after the results.", "structure": {"cell": {"a": 9.896, "c": 6.191}, "sites": [["Tl", "2a", 0, 0, 0], ["Tl", "8h", 0.2141, 0.4045, 0], ["Au", "2b", 0, 0, 0.5], ["Cl", "8h", 0.0957, 0.6977, 0]], "relaxed_in": "r²SCAN+rVV10", "starting_structure": "a calculated one from the Alexandria database"}, "values": {"sites": {"Au": {"isomer_shift_mm_per_s": null, "quadrupole_splitting_mm_per_s": -0.22, "Vzz_1e21_V_per_m2": -2.09, "asymmetry": 0, "Vzz_axis": "along c (towards a neighbouring Tl)"}}}, "ground_state": {"method": "r²SCAN+rVV10", "program": "dft", "energy_above_hull_meV_per_atom": 76, "magnetic_order": "none"}, "notes_on_the_results": {"notes": ["The parameters are for atoms at rest. Velocities are for the γ ray of 77.3 keV. The splitting has the sign of eQVzz, for the ground level's tabulated quadrupole moment Q of +547 mb (Stone, IAEA, INDC(NDS)-0833, 2021).", "At Au the isomer shift comes out as +6.11 mm/s.", "By Löwdin's projections in the DFT code, Au's d orbitals hold 9.75 electrons, and dxy + dx²−y² − (dxz + dyz)/2 − dz² is 0.00, with z along the axis of Vzz. These counts move charge from anions to cations, so they compare only between sites with like neighbours, and to about 0.03 electron. A positive imbalance makes Vzz more positive, but uneven p orbitals, which aren't counted, often outweigh it.", "The isomer shift is against a source in Pt, from the density at the nucleus by a straight line that is fitted to the measured shifts of 12 sites. It misses those by nearly a fifth of their range, so the shift isn't given as a value.", "The remaining notes are on the crystal's structure and ground state.", "In our tests on compounds of Rh, Ir, Pd, Pt or Au with oxygen or a halogen, so narrow a gap in r²SCAN+rVV10 was typically 45 to 65% narrower than HSE06's, which may itself be too wide."]}, "run_times": {"this_property": ["r²SCAN+rVV10 single point with electric field gradients (10 atoms, 160 k-points): 10 s on 4 vCPUs (Intel Xeon).", "r²SCAN+rVV10 single point (10 atoms, 160 k-points): 30 s on 4 vCPUs (Intel Xeon).", "Together these used 2.7 vCPU-minutes."]}}